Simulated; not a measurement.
{"formula": "ZnGa3ON3", "space_group": "P1", "property": "point defect", "of": {"defect": "C on O's site", "site": ["O", "1a", 0.1554, 0.8286, 0.4501]}, "method": {"name": "r²SCAN supercell at one k-point, searched from several starting structures in PBEsol, corrected for its size, and set against HSE06's band edges", "program": "VASP 6.6.1, with our DFT code for the band edges and the permittivity, and pydefect 0.10.1 for the correction", "known_error": "Twenty-four acceptors' levels were 0.26 eV from measured ones on average, and mostly too deep; formation energies were 0.5 eV off for Schottky and Frenkel pairs, nearly all in halides, and a like calculation of neutral oxygen vacancies was 0.8 eV off."}, "notes": ["Each charge's spin was chosen at a k-point that splits degenerate levels, and in PBEsol unless another came close there, so a higher one may be the true one. Only the nearest neighbours are listed, so longer bonds may be left out. HSE06 often makes so wide a gap too narrow, by a few tenths of an eV or, in the widest, by over 2 eV, so levels may lie further from one edge or both than is given, and one just inside the true gap may be missed. The edges' error also passes into the formation energies of charged states, and of those with a shallow or localised carrier.", "The remaining notes are on the crystal's structure and ground state.", "The gap of an oxide of Zn, Cd, In or tetravalent Sn in r²SCAN is often half the real one."], "caution": "Some of these results are doubtful; see the notes after them.", "values": {"host_band_gap_eV": 2.61, "stable_charges": [0, -1, -2], "further_charges_may_be_stable": true, "transition_levels": [{"charges": "0/-1", "above_valence_band_eV": null, "below_conduction_band_eV": null}, {"charges": "-1/-2", "above_valence_band_eV": 2.06, "below_conduction_band_eV": 0.55}], "formation_energy_with_fermi_level_at_valence_band_top_eV": {"+2": 4.63, "0": null, "-1": 5.15, "-2": 7.21}, "formation_energy_with_fermi_level_in_mid_gap_eV": 3.85, "growth_for_these_energies": {"chemical_potentials_from_elements_at_0_K_eV": {"C": 0.0, "O": -3.31}, "in_equilibrium_with": ["the phases into which the crystal would decompose, in its place", "elemental C", "elemental Zn", "solid GaN from the Materials Project", "solid ZnGaON from our own calculations", "solid ZnGa₂O₄ from the Materials Project"]}, "unpaired_electrons": {"0": 2, "-1": 1, "-2": 0}}, "structure": {"cell": {"a": 6.395, "b": 6.395, "c": 10.393, "alpha": 90.03, "beta": 90.05, "gamma": 119.99}, "sites": [["Zn", "1a", 0, 0, 0], ["Zn", "1a", 0.1609, 0.8238, 0.2469], ["Zn", "1a", 0.4902, 0.496, 0.4992], ["Zn", "1a", 0.6615, 0.8387, 0.7503], ["Ga", "1a", 0.1494, 0.3239, 0.7559], ["Ga", "1a", 0.1569, 0.3376, 0.2557], ["Ga", "1a", 0.1579, 0.8303, 0.7543], ["Ga", "1a", 0.4832, 0.9973, 0.0055], ["Ga", "1a", 0.4829, 0.487, 0.0044], ["Ga", "1a", 0.5011, 0.0031, 0.5057], ["Ga", "1a", 0.6481, 0.828, 0.2561], ["Ga", "1a", 0.6577, 0.3231, 0.7541], ["Ga", "1a", 0.6584, 0.3285, 0.2543], ["Ga", "1a", 0.983, 0.4841, 0.5039], ["Ga", "1a", 0.985, 0.0023, 0.5061], ["Ga", "1a", 0.9913, 0.4963, 0.0042], ["O", "1a", 0.1554, 0.8286, 0.4501], ["O", "1a", 0.4846, 0.4846, 0.7016], ["O", "1a", 0.6442, 0.8216, 0.9498], ["O", "1a", 0.9831, 1.0011, 0.1995], ["N", "1a", 0.1498, 0.326, 0.4403], ["N", "1a", 0.1599, 0.338, 0.9402], ["N", "1a", 0.16, 0.8228, 0.9407], ["N", "1a", 0.4841, 0.9993, 0.69], ["N", "1a", 0.4898, 0.4957, 0.1915], ["N", "1a", 0.4992, 0.0016, 0.1899], ["N", "1a", 0.6564, 0.3294, 0.9406], ["N", "1a", 0.6594, 0.3262, 0.4404], ["N", "1a", 0.6602, 0.8367, 0.441], ["N", "1a", 0.9837, 0.4865, 0.19], ["N", "1a", 0.9896, 0.4962, 0.6905], ["N", "1a", 0.9998, 0.9996, 0.6908]], "relaxed_in": "r²SCAN", "starting_structure": "a calculated one from the Open Quantum Materials Database"}, "ground_state": {"method": "r²SCAN", "program": "our DFT code", "energy_above_hull_meV_per_atom": 32, "magnetic_order": "none"}, "notes_on_the_results": {"notes": ["Charges from +2 to −2 were calculated, in a supercell of 96 atoms whose images lie 11.1 Å apart. There, at one mean-value k-point, away from Γ, VASP relaxed 20 defect structures with PBEsol, and then, with r²SCAN, the best at each charge that the defect held. A relaxation stops, often at its first step in the second functional, once it is predicted to gain under 4 meV more in the first or 8 meV in the second, and that gain is counted. One that runs out of steps may have up to 50 meV left. The size correction (after Kumagai and Oba) uses a static permittivity of 9.6 to 10.9 by axis. Of three sites it is on the one that is lowest at a charge of −2, by 0.60 and 0.76 eV in PBEsol. Its other charges were started only there, and on another site its levels may differ. Of the four sites that O has, only three were calculated.", "Aligned by the mean electrostatic potential, HSE06's valence-band top lies 0.64 eV below r²SCAN's, and its conduction-band bottom 0.30 eV above r²SCAN's, whose gap is 1.67 eV with the supercell's settings. Unless it is said below, a deep level stays put while those edges move, so its depth changes by that edge's shift.", "It isn't clear whether one of its orbitals shifts with a band edge from r²SCAN to HSE06, which leaves its donor level (between 2.21 and 2.61 eV below the conduction-band bottom) and its acceptor level (between 0.40 and 1.05 eV above the valence-band top) unsettled.", "At a charge of −2, it has 3 Ga at 1.91 Å and 1 Zn at 1.95 Å, where O had 3 Ga at 1.99 Å and 1 Zn at 2.11 Å. At a charge of −1, with one unpaired electron and 44% of the atoms' spin on one C, it has 3 Ga at 1.95 Å and 1 Zn at 2.07 Å, where O had 3 Ga at 1.99 Å and 1 Zn at 2.11 Å. At a charge of 0, with two unpaired electrons, it has 3 Ga at 1.95 to 1.99 Å and 1 Zn at 2.08 Å, where O had 3 Ga at 1.99 Å and 1 Zn at 2.11 Å.", "By these energies the crystal can't form from N₂ and O₂ at 1000 K and 1 bar (−1.03 eV for N and −1.10 eV for O), so, of the growths that its competing phases allow, the one that needs the least of those gases is taken, whether or not it is the best. These energies put the crystal 32 meV per atom above its competing phases of other formulas, so it is taken as level with them, which narrows the chemical potentials' range or fixes them.", "At a charge of 0 the defect can capture an electron from the conduction-band bottom, which frees 1.56 eV. Its luminescence isn't settled, since its level (0/−1) turns on whether one of its orbitals moves with a band edge, which is in doubt, so these numbers are only for information. The atoms then move, by 0.7 amu^½ Å in mass-weighted distance, and give 0.26 eV to phonons, so the emission peaks at 1.30 eV. Of that relaxation, 0.16 eV is the correction for the cell's size, mostly for the ions' polarisation beyond it. The motion and its forces are only those within the cell. By the forces that set off that motion, the phonons' mean energy is 68 meV, and so the Huang–Rhys factor is 3.8. That makes the band 0.31 eV wide at half its height in the cold, and 0.34 eV at 300 K. The two states' parabolas cross 1.6 eV up, which is the classical barrier to capture without light. Any error in HSE06's gap passes into these energies.", "These numbers aren't settled, and are only for information. With the Fermi level at the valence-band top, the formation energy came out at 4.34 eV at a charge of +1 and 4.10 eV at 0. Counted from the valence-band top, the runs put the level (0/−1) at 1.05 eV."]}, "run_times": {"this_property": ["Our DFT code, r²SCAN single point (32 atoms, 32 k-points): 27 s on 4 vCPUs (Intel Xeon 6975P-C).", "Our DFT code, HSE06 single point (32 atoms, 32 k-points): 8.1 min on 16 vCPUs (AMD EPYC).", "Our DFT code, r²SCAN single point with band energies (32 atoms, 60 k-points, bands at 4 k-points): 56 s on 16 vCPUs (Intel Xeon).", "Our DFT code, r²SCAN DFPT Γ-point phonons, permittivity and Born charges with their ground state (32 atoms, 60 k-points, 120-point k-mesh for the density and further k-points of its own for the field's response): 13 min on 16 vCPUs (AMD EPYC).", "pydefect, finite-size charge corrections, 26 runs: 2 to 4 s each on 4 vCPUs (AMD EPYC), summing to 59 s.", "Its runs, timed or not, include those on the perfect crystal, and any on an element, but not those behind its hull of competing phases."]}}